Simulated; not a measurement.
{"formula": "RuPS", "space_group": "P2_1/c", "property": "phonon spectrum", "method": {"name": "harmonic phonons by finite displacements in r²SCAN", "program": "The DFT code for the forces and phonopy 4.13 for the interpolation, with our own scripts for the force constants and sums", "known_error": "In our tests of r²SCAN on insulators without moments, the highest optical frequency at Γ, without any longitudinal shift, was typically 1.3% from the measured one (91 crystals) and the entropy at 298 K 1.2% (62), with nine in ten within about 6 and 4%, but one soft polar mode was 30% too low."}, "notes": ["The force constants are from frozen waves at 8 distinct wavevectors, on a superlattice that is at least 11 Å across.", "The LO–TO splitting is from Born charges and ε∞ found by perturbation theory with r²SCAN.", "The sums over the modes are given whether or not the crystal survives to each temperature, and leave out anharmonicity and thermal expansion.", "An instability between the calculated wavevectors could be missed, as could a weak one to a uniform strain.", "The Debye temperature is that of a Debye spectrum with the same mean frequency, and can lie far from the usual one, which rests on the sound waves.", "The dispersion's lines are in the reciprocal axes of the conventional cell, and run from Γ up to the wave that doubles the primitive cell. A point with * is interpolated, which is least sure for the lowest branches, and can make a real mode imaginary. At ζ = 0 the longitudinal modes have their shift for that direction.", "Wavevectors q are in the reciprocal axes of the conventional cell."], "caution": "The crystal's structure or ground state is in some doubt; see the notes after the results.", "values": {"has_imaginary_modes": false, "highest_frequency_cm-1": 481, "optical_frequencies_at_gamma_cm-1": [178, 183, 186, 196, 199, 206, 234, 272, 273, 289, 294, 296, 310, 317, 319, 325, 327, 346, 347, 349, 350, 366, 368, 381, 388, 392, 405, 405, 421, 436, 445, 447, 481], "frequencies_at_zone_boundary_cm-1": {"q = (1/2, 0, 0)": [108, 118, 136, 138, 203, 211, 214, 216, 216, 224, 231, 237, 283, 284, 289, 290, 316, 322, 328, 341, 344, 347, 350, 353, 362, 369, 369, 398, 401, 423, 426, 432, 432, 449, 457, 476], "q = (0, 1/2, 0)": [115, 115, 131, 131, 196, 196, 201, 201, 229, 229, 250, 250, 275, 275, 299, 299, 315, 315, 322, 322, 355, 355, 360, 360, 369, 369, 392, 392, 403, 403, 421, 421, 445, 445, 465, 465], "q = (0, 0, 1/2)": [120, 120, 128, 128, 206, 206, 214, 214, 225, 225, 236, 236, 282, 282, 289, 289, 320, 320, 335, 335, 343, 343, 356, 356, 367, 367, 394, 394, 409, 409, 421, 421, 438, 438, 471, 471], "q = (1/2, 0, 1/2)": [148, 148, 160, 160, 192, 192, 210, 210, 232, 232, 262, 262, 275, 275, 276, 276, 307, 307, 320, 320, 339, 339, 357, 357, 373, 373, 379, 379, 411, 411, 435, 435, 444, 444, 462, 462], "q = (1/2, 1/2, 1/2)": [153, 153, 168, 168, 215, 215, 231, 231, 235, 235, 248, 248, 256, 256, 278, 278, 304, 304, 312, 312, 346, 346, 380, 380, 382, 382, 388, 388, 403, 403, 419, 419, 446, 446, 456, 456], "q = (0, 1/2, 1/2)": [164, 164, 173, 173, 184, 184, 201, 201, 231, 231, 234, 234, 270, 270, 281, 281, 317, 317, 325, 325, 357, 357, 360, 360, 387, 387, 394, 394, 407, 407, 416, 416, 448, 448, 460, 460], "q = (1/2, 1/2, 0)": [167, 167, 179, 179, 188, 188, 191, 191, 229, 229, 237, 237, 266, 266, 284, 284, 311, 311, 327, 327, 356, 356, 362, 362, 376, 376, 394, 394, 406, 406, 414, 414, 447, 447, 464, 464]}, "dispersion_cm-1": {"(ζ, 0, 0)": {"ζ = 0": [0, 0, 0, 178, 183, 186, 196, 199, 206, 234, 272, 273, 289, 294, 296, 310, 317, 324, 325, 339, 346, 349, 350, 357, 366, 368, 381, 392, 398, 405, 421, 429, 436, 445, 449, 481], "ζ = 1/4*": [62, 65, 119, 171, 175, 196, 198, 203, 217, 231, 257, 257, 285, 291, 295, 305, 308, 325, 326, 339, 346, 348, 352, 356, 364, 364, 384, 392, 398, 414, 422, 430, 435, 449, 451, 479], "ζ = 1/2": [108, 118, 136, 138, 203, 211, 214, 216, 216, 224, 231, 237, 283, 284, 289, 290, 316, 322, 328, 341, 344, 347, 350, 353, 362, 369, 369, 398, 401, 423, 426, 432, 432, 449, 457, 476]}, "(0, ζ, 0)": {"ζ = 0": [0, 0, 0, 178, 183, 186, 196, 199, 207, 234, 272, 273, 290, 294, 296, 317, 319, 323, 325, 327, 346, 347, 350, 366, 368, 369, 381, 388, 394, 405, 413, 421, 436, 447, 453, 481], "ζ = 1/4*": [57, 71, 114, 164, 186, 186, 195, 208, 209, 228, 266, 270, 282, 284, 292, 312, 317, 317, 323, 327, 349, 351, 358, 359, 362, 373, 387, 390, 396, 414, 415, 427, 432, 447, 455, 477], "ζ = 1/2": [115, 115, 131, 131, 196, 196, 201, 201, 229, 229, 250, 250, 275, 275, 299, 299, 315, 315, 322, 322, 355, 355, 360, 360, 369, 369, 392, 392, 403, 403, 421, 421, 445, 445, 465, 465]}, "(0, 0, ζ)": {"ζ = 0": [0, 0, 0, 178, 183, 186, 196, 199, 206, 234, 272, 273, 289, 294, 296, 310, 317, 319, 325, 344, 346, 349, 350, 366, 368, 380, 381, 392, 392, 405, 406, 421, 436, 445, 454, 481], "ζ = 1/4*": [64, 66, 118, 163, 173, 196, 204, 205, 217, 232, 258, 258, 286, 288, 292, 306, 311, 318, 328, 341, 346, 348, 354, 361, 361, 378, 390, 394, 398, 409, 412, 425, 430, 445, 460, 479], "ζ = 1/2": [120, 120, 128, 128, 206, 206, 214, 214, 225, 225, 236, 236, 282, 282, 289, 289, 320, 320, 335, 335, 343, 343, 356, 356, 367, 367, 394, 394, 409, 409, 421, 421, 438, 438, 471, 471]}}, "density_of_states": {"bin_width_cm-1": 25, "percent_of_modes": [0, 0, 0, 1, 2, 3, 5, 6, 8, 6, 7, 7, 9, 7, 11, 7, 9, 7, 6, 1]}, "mean_frequency_cm-1": 309, "mean_frequency_by_element_cm-1": {"Ru": 231, "P": 342, "S": 355}, "debye_temperature_of_the_mean_frequency_K": 593, "widest_gap_cm-1": 0, "zero_point_energy_meV_per_atom": 57.5, "vibrational_free_energy_meV_per_atom": {"50 K": 57, "100 K": 57, "200 K": 49, "298 K": 34, "600 K": -52, "1000 K": -223}, "vibrational_entropy_J_per_K_mol_atoms": {"50 K": 0.4, "100 K": 3.1, "200 K": 11.4, "298 K": 18.9, "600 K": 34.6, "1000 K": 46.9}, "isochoric_heat_capacity_J_per_K_mol_atoms": {"50 K": 1.4, "100 K": 7.2, "200 K": 16.7, "298 K": 20.6, "600 K": 23.7, "1000 K": 24.5}, "isochoric_specific_heat_at_298_K_J_per_g_K": 0.376, "mean_on_site_force_constant_N_per_m": {"Ru": 353, "P": 225, "S": 252}, "rms_displacement_along_one_axis_at_298_K_Å": {"Ru": 0.047, "P": 0.057, "S": 0.056}, "rms_displacement_along_one_axis_at_0_K_Å": {"Ru": 0.029, "P": 0.042, "S": 0.041}, "rms_displacement_by_axis_at_298_K_Å": {"Ru": {"a": 0.047, "b": 0.047, "c": 0.046}, "P": {"a": 0.058, "b": 0.056, "c": 0.058}, "S": {"a": 0.056, "b": 0.055, "c": 0.055}}}, "structure": {"cell": {"a": 5.747, "b": 5.772, "c": 5.812, "beta": 110.7}, "sites": [["Ru", "4e", 0.226, 0.0023, 0.2073], ["P", "4e", 0.3489, 0.1216, 0.6278], ["S", "4e", 0.1646, 0.6211, 0.309]], "relaxed_in": "r²SCAN", "starting_structure": "a calculated one from the Materials Project"}, "ground_state": {"method": "r²SCAN", "program": "dft", "energy_above_hull_meV_per_atom": 92, "magnetic_order": "none"}, "notes_on_the_results": {"notes": ["The optical frequencies at Γ are without the shift of the longitudinal modes, which takes none above the highest.", "The zone's boundary is listed only where a wave doubles the cell. The softest mode there has 63% of its kinetic energy on Ru, 23% on S and 14% on P, and moves the atoms mostly along c.", "The spectrum has no gap wider than 6 cm⁻¹.", "The remaining notes are on the crystal's structure and ground state.", "The crystal lies 92 meV per atom above another structure of this formula, one from our own calculations in space group P2_1/c too but with its atoms arranged differently.", "At its size, the gap in r²SCAN is typically 20 to 40% too narrow, by our tests, and can be under half the real one."]}, "run_times": {"this_property": ["r²SCAN single point, 82 runs: from 10 s (12 atoms, 320 k-points) to 58 s (24 atoms, 160 k-points) on 16 vCPUs (AMD EPYC), summing to 48 min.", "r²SCAN DFPT permittivity and Born charges with their ground state (12 atoms, 150 k-points, further k-points of its own for the field's response): 31 s on 16 vCPUs (AMD EPYC).", "phonopy, phonon spectrum and thermal properties from given force constants (12 atoms): 3 s on 4 vCPUs (AMD EPYC).", "phonopy, phonon density of states from given force constants (12 atoms): 2 s on 4 vCPUs (AMD EPYC).", "phonopy, phonon dispersion from given force constants (12 atoms): 1 s on 4 vCPUs (AMD EPYC).", "Together these used 13 vCPU-hours."]}}